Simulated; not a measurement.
{"formula": "Rb2ZrF6", "space_group": "P-3m1", "property": "the optical frequencies, with the atoms that move in each", "method": {"name": "lattice dynamics at Γ, starting from the crystal as relaxed in vdW-DF2", "program": "VASP 6.6.1", "run_in": "vdW-DF2", "as_run": ["VASP calculated the vibrations at Γ from displacements in vdW-DF2, for the relaxed crystal."], "in_general": "The harmonic frequencies at the zone centre of the primitive cell are calculated in the ground state's own method and magnetic order, for a metal or an insulator. They leave out the longitudinal shift, anharmonicity and the rest of the zone, so they can't show that a crystal is stable. Against 15 or more crystals' measurements, r²SCAN's and HSE06's highest frequency was typically 2 or 3% off, more if soft. Our DFT code gives the force constants, or VASP the forces on displaced atoms, from which our own scripts take them. The scripts impose the crystal's symmetry and the acoustic sum rule, and find the modes."}, "notes": ["VASP calculated the vibrations at Γ from displacements in vdW-DF2, for the relaxed crystal."], "values": {"lowest_optical_vibration_at_Γ_in_cm⁻¹": 25, "highest_vibration_at_Γ_without_the_longitudinal_shift_in_cm⁻¹": 543}, "structure": {"cell": {"a": 6.241, "c": 4.858}, "sites": [["Rb", "2d", "1/3", "2/3", 0.3057], ["Zr", "1a", 0, 0, 0], ["F", "6i", 0.159, 0.841, 0.7687]], "relaxed_in": "vdW-DF2", "starting_structure": "a measured one from the Crystallography Open Database"}, "notes_on_the_results": {"notes": ["Optical vibrations at Γ in cm⁻¹, each with the element that has the largest share of its kinetic energy: 25 (100% F), 70 (×2, 92% F), 73 (100% Rb), 84 (54% Rb), 86 (×2, 92% Rb), 89 (×2, 53% Rb), 145 (×2, 100% F), 147 (100% F), 168 (64% F), 214 (×2, 64% F), 226 (×2, 100% F), 244 (100% F), 435 (×2, 100% F), 467 (77% F), 475 (×2, 71% F), 543 (100% F). In a polar crystal these are the transverse frequencies.", "Each element's frequency in cm⁻¹, if one of its atoms moved in every primitive cell, all in step, with the other atoms held, as a root mean square over sites and directions: Rb 75, Zr 275 and F 287. The root mean square of all the frequencies at Γ, with the three acoustic ones as zero, is 254 cm⁻¹."]}, "run_times": {"this_calculation": ["VASP, vdW-DF2 forces in one displaced cell for Γ phonons, 8 runs (9 atoms, 80 k-points): 97 s to 2.9 min each on 16 vCPUs, summing to 17 min."]}}